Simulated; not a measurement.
{"material": "amorphous Si₄₈C₂₄B₁₇N₁₁ at 2.307 g/cm³", "nominal_atomic_percent": {"B": 17.0, "C": 24.0, "N": 11.0, "Si": 48.0}, "how_its_cells_were_made": "Learned potentials (NEPs) cooled 6 melts of about 100 atoms (starting temperature 3200 to 3700 K) at 7 to 31 K/ps, at the stated density. Of several coolings of each, the amorphous one of lowest energy was annealed by the learned potential PET-MAD. The amorphous ones were 1 from NEP89 and 5 from the NEP fitted to PBEsol. VASP, in r²SCAN+rVV10 without spin, then relaxed each glass's atoms at 0 K. Springs hindered gas molecules from forming while it was hot. The density is an input. So fast a quench leaves far more dangling bonds than a real film has, and the composition may really crystallise or unmix.", "cell": "Number 6 of 6. One cell's values scatter about the glass's.", "atoms_in_the_cell": {"B": 17, "C": 24, "N": 11, "Si": 48}, "structure": {"method": "A learned potential's quench, last relaxed in r²SCAN+rVV10 by our DFT code.", "cubic_cell_side_angstrom": 11.243, "positions_angstrom": {"B": [[7.1, 10.65, 6.7], [10.46, 7.46, 3.75], [8.69, 4.39, 1.76], [0.26, 3.28, 9.66], [10.97, 5.27, 5.11], [1.55, 10.15, 7.73], [4.72, 2.48, 1.54], [0.75, 3.51, 2.37], [10.51, 10.75, 5.41], [6.71, 3.98, 1.48], [0.96, 3.37, 4.05], [8.73, 9.19, 4.83], [5.82, 5.82, 4.91], [2.79, 2.52, 2.97], [2.48, 2.55, 0.37], [2.51, 2.18, 5.61], [5.0, 3.62, 3.87]], "C": [[8.39, 3.02, 6.85], [5.94, 4.55, 7.48], [5.42, 6.69, 8.95], [6.7, 0.25, 7.95], [6.26, 2.96, 4.58], [0.4, 0.62, 10.87], [10.24, 3.3, 10.67], [1.8, 2.39, 1.75], [6.3, 2.41, 1.41], [3.58, 0.28, 9.43], [10.14, 5.69, 6.36], [7.22, 2.7, 9.71], [0.94, 0.16, 8.33], [9.52, 10.45, 4.17], [1.82, 2.99, 10.16], [8.74, 5.33, 9.01], [7.36, 5.37, 4.9], [5.28, 7.04, 5.75], [2.76, 10.64, 0.92], [6.04, 11.13, 11.02], [10.44, 0.86, 6.09], [11.0, 8.37, 2.63], [7.51, 9.58, 5.84], [11.22, 3.22, 8.07]], "N": [[9.5, 1.15, 8.89], [7.86, 4.43, 0.64], [9.25, 7.83, 4.65], [3.91, 2.06, 0.41], [0.45, 4.02, 5.21], [4.76, 4.99, 4.25], [8.68, 0.83, 0.26], [4.16, 2.95, 2.81], [7.7, 7.08, 7.09], [2.16, 2.53, 4.29], [11.13, 6.12, 3.95]], "Si": [[6.92, 3.89, 6.08], [1.15, 0.5, 1.37], [9.16, 1.95, 5.56], [0.37, 6.05, 11.08], [10.48, 10.1, 2.54], [0.65, 9.27, 6.16], [4.27, 7.92, 4.44], [10.0, 6.86, 9.39], [7.97, 1.72, 8.3], [10.0, 1.46, 10.57], [0.09, 6.98, 7.24], [10.84, 1.3, 7.78], [5.11, 5.84, 1.37], [4.63, 5.98, 7.28], [0.14, 10.27, 9.88], [6.54, 0.88, 2.58], [1.09, 7.68, 1.56], [8.35, 0.65, 3.95], [8.62, 6.55, 5.7], [2.76, 9.7, 4.79], [8.52, 4.0, 10.29], [3.87, 0.66, 5.91], [10.65, 4.19, 1.09], [7.06, 1.49, 11.18], [2.02, 9.25, 11.01], [1.86, 1.16, 9.59], [3.05, 9.31, 2.23], [5.24, 8.24, 2.21], [3.56, 5.94, 3.3], [8.89, 10.36, 0.81], [2.21, 5.58, 7.6], [9.19, 9.21, 9.96], [9.68, 4.3, 7.57], [6.81, 10.23, 9.47], [5.56, 3.4, 8.98], [6.48, 8.23, 6.62], [7.44, 4.1, 3.53], [4.8, 1.05, 8.13], [1.32, 3.55, 6.72], [7.09, 5.94, 8.25], [4.17, 0.36, 11.15], [3.22, 9.7, 8.9], [1.24, 5.53, 2.87], [5.34, 8.57, 8.67], [6.59, 10.14, 1.35], [5.94, 1.13, 4.72], [4.64, 5.44, 10.24], [2.28, 4.87, 9.88]]}}, "density": {"method": "It's an input.", "g_per_cm3": 2.31}, "pressure": {"method": "The static pressure at that density, in r²SCAN+rVV10 by our DFT code.", "known_error": "It was within 1.5 GPa of VASP's in 19 films. It depends on the quench, and isn't a prediction of a deposited film's stress.", "gpa": -6.7}, "thermal_conductivity": {"method": "Calculated by the harmonic theory of Allen and Feldman, in r²SCAN+rVV10 without spin, by our plane-wave PAW DFT code. That relaxed the cell's atoms again at its volume, to 0.003 eV/Å, and found its force constants by perturbation theory, at 500 eV and the k-point (¼, ¼, ¼). They were interpolated to 4×4×4 wavevectors. The long-ranged forces of the Born charges are left out in this cell, where the filled and empty levels at that k-point, which may be a defect's, lie within 0.5 eV, and the levels there are smeared by 0.05 eV. A mode's diffusivity sums its couplings to the others by the heat flux, and we gave that sum's delta function a Gaussian's standard deviation of 1.5 meV, which is four spacings of the lower half of the modes. The modes have Bose–Einstein statistics, and the structure is frozen at every temperature. Anharmonicity, the long free paths of sound waves, any electrons' heat and a film's interfaces are left out.", "known_error": "It failed its check, and can read far too low. For 17 films of silicon nitride, silicon and carbon at room temperature, it gave a median 0.7 of the measured value, and 0.4 to 1.0 for eight in ten. It told them apart no better than one constant does. Hydrogenated silicon came out at a third of the measured value, and a bulk diamond-like carbon at under a tenth. Three carbon films read 0.8 to 1.5 at room temperature, and 0.4 to 0.9 at 100 K.", "cautions": ["Some of these results are doubtful; see the notes after them."], "at_300_k_w_per_m_k": 0.855, "along_x_y_and_z_at_300_k_w_per_m_k": [0.913, 0.782, 0.871], "by_temperature_w_per_m_k": {"100 K": 0.398, "150 K": 0.588, "200 K": 0.715, "250 K": 0.799, "300 K": 0.855, "400 K": 0.924, "500 K": 0.961, "600 K": 0.984}, "notes_on_the_results": {"cautions": ["In this cell, halving or doubling the Gaussian changes the value at 100 K by 17%."]}}, "run_times": ["r²SCAN+rVV10 relaxation, perturbation theory and Allen–Feldman sums in our DFT code (100 atoms): 363 s on 16 vCPUs (AMD EPYC)."]}